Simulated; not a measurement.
{"formula": "MgCu2Ga", "space_group": "P6_3/mmc", "property": "optical response and colour of a metal", "method": {"name": "r²SCAN", "program": "dft", "known_error": "In our tests on 21 metals, its reflectance near 633 nm missed the measured one by 4 percentage points in the median, but by 19 to 28 in copper, TiN and AuAl₂, and in an earlier test by 38 in VN."}, "notes": ["The spectrum is that of independent particles, without local fields or spin–orbit coupling. The free electrons' damping isn't calculated, but taken as 0.1 eV. The transitions between bands are smeared by 0.1 eV, and their lifetimes, which would smooth peaks and dips, are left out.", "A reflectance is a flat surface's at normal incidence, and the colour is that of its mirror reflection in daylight. They and ε are means over polarisations. The film is free-standing and has that mean ε, and the sunlight is AM1.5G. The sphere is far smaller than the wavelength, and a value for a range is a mean over photon energy. The dip is the lowest clear local minimum from 390 to 750 nm, and its place is only rough.", "r²SCAN puts the filled d bands of Cu too high, so any transitions from them begin too low, in a true metal by some tenths of an eV.", "The lowest plasmon is taken as the first energy at which ε₁ rises through zero with an ε₂ under 2, or under 5 if that zero is sharp. The strongest peak of energy loss can lie far higher. Over 8 eV ε₁ often grazes zero, so the plasmon can be many eV wide, and another zero could have counted. Its energy hasn't been tested against measurement."], "caution": "The crystal's structure or ground state is in some doubt; see the notes after the results.", "values": {"unscreened_plasma_energy_of_free_electrons_eV": 7.22, "least_unscreened_plasma_energy_over_polarisations_eV": 5.59, "polarisation_of_plasmon_and_onset": "across c", "lowest_plasmon_eV": 13.94, "interband_onset_eV": null, "reflectance_percent": {"450 nm": 55, "550 nm": 67, "633 nm": 61, "650 nm": 61}, "permittivity_at_633_nm": {"ε1": -3.0, "ε2": 23}, "dip_in_reflectance": {"wavelength_nm": 420, "reflectance_percent": 46}, "interband_ε2": {"0.5 eV": 41, "0.75 eV": 16, "1 eV": 10, "1.25 eV": 8.2, "1.5 eV": 12, "2 eV": 24, "3 eV": 10, "5 eV": 5.1}, "plasmonic_quality_−ε1/ε2_at_633_nm": 0.13, "colour_CIELAB": {"L*": 85, "a*": -8, "b*": 8, "C*": 12}, "sunlight_absorbed_by_an_opaque_piece_percent": 30, "daylight_through_a_10_nm_film_percent": 19, "width_of_hyperbolic_range_eV": 0.11, "absorption_of_a_small_sphere_in_water_um2_per_um3": {"400 to 700 nm": 18, "700 to 1350 nm": 4.9}, "mean_interband_ε2_from_800_to_2500_nm": 14}, "structure": {"cell": {"a": 4.133, "c": 7.926}, "sites": [["Mg", "2c", "1/3", "2/3", 0.25], ["Cu", "4f", "1/3", "2/3", 0.5832], ["Ga", "2a", 0, 0, 0]], "relaxed_in": "r²SCAN", "starting_structure": "a guess, made by putting other elements into another crystal's structure, and relaxing or resizing it with learned potentials"}, "ground_state": {"method": "r²SCAN", "program": "dft", "energy_above_hull_meV_per_atom": 29, "magnetic_order": "none"}, "notes_on_the_results": {"notes": ["The free electrons' plasma energy is 7.22 eV (7.9 across c and 5.6 along c). The plasmon is given for light polarised across c, where the crystal conducts best. That polarisation's ε₁ first rises through zero at 2.87 eV, but with an ε₂ of 7.4 that is too damped to count as a plasmon. The lowest zero that is sharp, or has little loss, is the plasmon at 13.94 eV.", "Up to 8 eV, the mean ε₂ of the transitions between bands has local peaks of 24 at 2.1 eV and 15 at 3.2 eV. For light polarised across c, the ε₂ of the transitions between bands is already over 1 at 0.3 eV, the lowest energy that is looked at, so no onset is given. A clear window, in which it stays under 1 just above the plasmon, is looked for only where the plasmon lies under 5 eV.", "At 633 nm, by axis, ε is −7.8 + 18i across c and 6.6 + 35i along c.", "Between 0.5 and 5 eV, a small sphere of it in water absorbs with its most prominent peak at 2.76 eV, where its cross-section for each volume is 34 μm² per μm³ and ε is −3.1 + 6.8i for the polarisation that absorbs most. By 5 eV that cross-section has risen further, to 100. The sphere's plasmon needs ε₁ near −3.5 and a small ε₂.", "From 1.38 eV to 1.49 eV the crystal is hyperbolic: ε₁ is negative for one polarisation and positive for another, and in both larger in size than ε₂. The loss matters least at 1.44 eV, where ε is −21 + 11i across c and 15 + 13i along c. Its lower end is set by the positive ε₁, and just beyond it ε is 11 + 11i along c. Its upper end is set by the positive ε₁, and just beyond it ε is 17 + 17i along c.", "The remaining notes are on the crystal's structure and ground state.", "Learned potentials relaxed some other structures of this formula and put them higher, and DFT didn't calculate them, so one may still be lower."]}, "run_times": {"this_property": ["r²SCAN single point with independent-particle optics (8 atoms, 726 k-points, 100 bands, k·p interpolation between the k-points): 75 s on 4 vCPUs (AMD EPYC)."]}}